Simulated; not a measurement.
{"formula": "Rb3Nd2HoTe6", "space_group": "C2/m", "property": "Bader charges", "method": {"name": "r²SCAN+rVV10, with Bader's analysis of the density", "program": "our DFT code", "known_error": "In our tests on ten compounds of lanthanides with 4f in the core, our DFT code's charge on the lanthanide was 0.03 to 0.08 e higher than VASP's, and no other element's differed by more."}, "notes": ["A Bader charge is not an oxidation state: in a salt it's usually smaller, and in an alloy it also counts how the atoms share the space.", "Our own script averages the atoms' charges, and gives any maximum of the density on a bond between two like atoms of a non-metal or metalloid to those atoms.", "The values leave out spin–orbit coupling.", "The remaining notes are on the crystal's structure and ground state.", "Nd and Ho are calculated as trivalent, with their 4f electrons held in the core, so those moments and levels are left out. Their PAW files are pslibrary's, regenerated with an added f projector that was set by agreement with VASP.", "The ground state leaves out spin–orbit coupling, which may narrow its gap.", "The gap in r²SCAN+rVV10 is typically 20 to 30% too narrow, by our tests."], "values": {"mean_charges_e": {"Rb": 0.78, "Nd": 1.79, "Ho": 1.81, "Te": -1.29}, "mean_basin_volumes_Å3": {"Rb": 29.8, "Nd": 21.6, "Ho": 17.8, "Te": 51.0}}, "structure": {"cell": {"a": 7.898, "b": 13.68, "c": 8.845, "beta": 107.33}, "sites": [["Rb", "2a", 0, 0, 0], ["Rb", "4g", 0, 0.3304, 0], ["Nd", "4h", 0, 0.1663, 0.5], ["Ho", "2d", 0, 0.5, 0.5], ["Te", "4i", 0.2444, 0, 0.7064], ["Te", "8j", 0.2306, 0.3376, 0.7051]], "relaxed_in": "r²SCAN+rVV10", "starting_structure": "a calculated one from the Alexandria database"}, "ground_state": {"method": "r²SCAN+rVV10", "program": "our DFT code", "energy_above_hull_meV_per_atom": 3, "magnetic_order_without_4f_moments": "none"}, "run_times": {"this_property": ["Our DFT code, r²SCAN+rVV10 single point with Bader charges (12 atoms, 100 k-points): 21 s on 16 vCPUs (Intel Xeon)."]}}